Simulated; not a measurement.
{"formula": "RbLaMgCl6", "space_group": "P-31c", "property": "band gap", "method": {"name": "HSE06, without phonons or spin–orbit coupling, but for the values that name the coupling", "program": "dft"}, "notes": ["The change that spin–orbit coupling makes to the gap is from HSE06 made self-consistent with it."], "values": {"band_gap_eV": 6.54, "gap_type": "direct", "valence_top_at": "Γ", "conduction_bottom_at": "Γ", "least_direct_gap_eV": 6.54, "band_gap_with_spin_orbit_eV": 6.5, "least_direct_gap_with_spin_orbit_eV": 6.5}, "structure": {"cell": {"a": 6.974, "c": 13.577}, "sites": [["Rb", "2b", 0, 0, 0], ["La", "2c", "1/3", "2/3", 0.25], ["Mg", "2d", "2/3", "1/3", 0.25], ["Cl", "12i", 0.0301, 0.3882, 0.6408]], "relaxed_in": "r²SCAN+rVV10", "starting_structure": "a calculated one from the Alexandria database"}, "ground_state": {"method": "r²SCAN+rVV10", "program": "dft", "energy_above_hull_meV_per_atom": 83, "band_gap_eV": 5.25, "magnetic_order": "none"}, "notes_on_the_results": {"on_the_method": {"known_error": "In our tests on 19 halides to which it gave over 6 eV, HSE06 was 2 eV narrower than the measured gap on average."}}, "run_times": {"this_property": ["HSE06 single point with band energies (18 atoms, 12 k-points, bands at 3 k-points): 42 s on 16 vCPUs (Intel Xeon).", "r²SCAN+SOC single point with band energies (18 atoms, 12 k-points, with a search for the band edges over many further k-points): 29 s on 16 vCPUs (Intel Xeon).", "HSE06+SOC single point (18 atoms, 12 k-points): 2.1 min on 16 vCPUs (Intel Xeon).", "r²SCAN single point, 2 runs (18 atoms): 17 s (32 k-points) and 19 s (75 k-points) on 4 vCPUs (Intel Xeon).", "r²SCAN single point with band energies, 2 runs (18 atoms, 32 k-points): 13 s (bands at 24 k-points) and 21 s (bands at 28 k-points) on 16 vCPUs (Intel Xeon).", "Together these used 64 vCPU-minutes."]}}